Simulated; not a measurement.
{"material": "amorphous Hf₀.₆Al₀.₄O₁.₈ on GaSb", "family": "amorphous insulators on silicon, germanium and other cubic channels", "design": {"channel": "GaSb", "host": "Hf", "guest": "Al", "share": 0.4, "nitrogen": 0}, "what": "one cell of amorphous Hf₀.₆Al₀.₄O₁.₈", "formula": "Al16Hf24O72", "method": "Quenched from the melt with the learned potential PET-MAD, which also gave the vibrations, and relaxed with its cell in r²SCAN (our DFT code). The gap with vibrations is from one snapshot, so its difference from the gap at rest is noisy. A gap is at Γ. It passes over one filled level for every 20 anions, and up to as many empty ones that are spread over fewer than ten atoms. The optical permittivity is from r²SCAN in VASP.", "check_against_measurements": {"summary": "This method failed its check, against internal photoemission from one group on 12 channels and photoemission from seven groups on silicon. Between channels, a change in the insulator's conduction edge over the channel's valence edge was 0.68 eV off (root mean square), where 0.5 was allowed and predicting no change gives 0.70. A change of insulator was 0.69 eV off for electrons, against 0.64, and 0.87 for holes, against 0.92. Without silica, both were about twice as far off as predicting no change. Against internal photoemission, the conduction edges of insulators other than silica lay 0.5 eV too low on silicon, on average, and 0.5 eV too high on germanium. Barriers for holes were 0.7 eV too high on average, and Al₂O₃'s and HfO₂'s on silicon 0.9 to 2.3 eV too high. Nine of the alloy channels weren't compared, SiGe among them. The channel's gap, which the barrier for electrons subtracts, is unchecked, as are the density, the permittivity and the bonds.", "properties": {}}, "caveats": ["By our own rule, a cell is partly crystallised if its cations' strongest Bragg peak is over half a perfect crystal's. Glassy ones have 0.15 to 0.4 of it, and some lie between.", "The hybrid's gaps of these glasses can miss those of real films by about 2 eV either way. Silica's is 9.9 eV against a measured 8.9 (Afanas'ev and Stesmans, 2000)."], "quench_ps": 13.8, "partly_crystallised": false, "density_g_cm3": 6.816, "optical_permittivity_zz": 3.524, "gap_ev": {"r2scan": 4.64, "hse06": 5.748, "dielectric_dependent_pbe0": 6.827, "dielectric_dependent_pbe0_with_vibrations": 6.62}, "cations": {"Al": {"anions_around": 4.375, "median_bond_angstrom": 1.799}, "Hf": {"anions_around": 6.375, "median_bond_angstrom": 2.113}}, "largest_force_left_ev_angstrom": 0.039, "structure_from_learned_potential": {"lattice_angstrom": [[11.281, 0.0, 0.0], [0.0, 11.281, 0.0], [0.0, 0.0, 11.281]], "sites_fractional": [["O", 0.4282, 0.8471, 0.9732], ["O", 0.3412, 0.6477, 0.8232], ["O", 0.9436, 0.6629, 0.268], ["Hf", 0.5019, 0.3024, 0.313], ["O", 0.3583, 0.407, 0.2616], ["Hf", 0.1701, 0.597, 0.9798], ["Hf", 0.1663, 0.4454, 0.3045], ["O", 0.6357, 0.6431, 0.5725], ["Hf", 0.7495, 0.6644, 0.7341], ["O", 0.7579, 0.5316, 0.3584], ["O", 0.2168, 0.4842, 0.1178], ["O", 0.6598, 0.1193, 0.7907], ["O", 0.746, 0.4861, 0.7861], ["O", 0.2317, 0.2569, 0.9282], ["O", 0.7369, 0.7461, 0.1398], ["Hf", 0.4707, 0.5205, 0.8509], ["Al", 0.9405, 0.0538, 0.9343], ["Hf", 0.2946, 0.8362, 0.8579], ["O", 0.4695, 0.2527, 0.143], ["Hf", 0.0953, 0.3406, 0.84], ["O", 0.8871, 0.6419, 0.6307], ["Al", 0.7038, 0.8689, 0.2343], ["Al", 0.6778, 0.0505, 0.9325], ["Hf", 0.3751, 0.5774, 0.1843], ["O", 0.9446, 0.8243, 0.0712], ["O", 0.991, 0.4105, 0.2591], ["O", 0.6531, 0.9066, 0.8813], ["O", 0.5239, 0.6497, 0.1123], ["Al", 0.9849, 0.0644, 0.4399], ["O", 0.2119, 0.9145, 0.0054], ["O", 0.5274, 0.1097, 0.5982], ["O", 0.6906, 0.7901, 0.3642], ["Al", 0.2632, 0.8476, 0.1366], ["O", 0.099, 0.2658, 0.6658], ["O", 0.9881, 0.3509, 0.9915], ["O", 0.2029, 0.4706, 0.8687], ["Hf", 0.8651, 0.492, 0.9387], ["O", 0.8096, 0.1066, 0.9818], ["Al", 0.9749, 0.7893, 0.9153], ["O", 0.9991, 0.5984, 0.0255], ["O", 0.1368, 0.1024, 0.4813], ["Al", 0.9886, 0.1525, 0.6963], ["O", 0.5361, 0.8813, 0.535], ["O", 0.8039, 0.9882, 0.2327], ["O", 0.8982, 0.4003, 0.4997], ["Hf", 0.5824, 0.786, 0.0048], ["Hf", 0.0871, 0.7299, 0.361], ["Al", 0.4051, 0.0868, 0.4986], ["Al", 0.3962, 0.8394, 0.5967], ["O", 0.1725, 0.2791, 0.1922], ["O", 0.1326, 0.8425, 0.2242], ["O", 0.8543, 0.6851, 0.8785], ["Hf", 0.193, 0.08, 0.9476], ["O", 0.1866, 0.3596, 0.4475], ["Hf", 0.4981, 0.5608, 0.5068], ["Hf", 0.313, 0.3152, 0.0821], ["O", 0.22, 0.9972, 0.7883], ["O", 0.5841, 0.119, 0.032], ["O", 0.9805, 0.9185, 0.3733], ["O", 0.794, 0.544, 0.0963], ["O", 0.4346, 0.4809, 0.6686], ["O", 0.973, 0.4588, 0.7852], ["O", 0.1236, 0.7426, 0.881], ["O", 0.5909, 0.6515, 0.8641], ["Hf", 0.1538, 0.9423, 0.6056], ["Al", 0.8889, 0.6795, 0.122], ["O", 0.7428, 0.3458, 0.9602], ["O", 0.6395, 0.1752, 0.2748], ["O", 0.3817, 0.6833, 0.5581], ["O", 0.4269, 0.1359, 0.3504], ["O", 0.4996, 0.5911, 0.3312], ["Hf", 0.6634, 0.5846, 0.227], ["O", 0.3227, 0.1139, 0.0666], ["Al", 0.6601, 0.7904, 0.5122], ["O", 0.9807, 0.1241, 0.2817], ["Hf", 0.0001, 0.2638, 0.1541], ["O", 0.7215, 0.838, 0.6535], ["O", 0.0392, 0.0795, 0.0608], ["Hf", 0.999, 0.5137, 0.6089], ["O", 0.535, 0.3384, 0.8055], ["O", 0.5865, 0.9171, 0.144], ["O", 0.3364, 0.2129, 0.5763], ["O", 0.9859, 0.0262, 0.6091], ["Hf", 0.9866, 0.9519, 0.2002], ["O", 0.4149, 0.461, 0.0094], ["O", 0.2332, 0.6204, 0.3096], ["Al", 0.8112, 0.2794, 0.5427], ["O", 0.8377, 0.1537, 0.4486], ["Hf", 0.7125, 0.2995, 0.7879], ["O", 0.2527, 0.8001, 0.6816], ["O", 0.0304, 0.1516, 0.8471], ["O", 0.9556, 0.9275, 0.8539], ["O", 0.3185, 0.9614, 0.5311], ["O", 0.0422, 0.56, 0.4303], ["Hf", 0.4622, 0.056, 0.1716], ["Al", 0.9088, 0.5073, 0.3577], ["Hf", 0.4891, 0.2971, 0.6334], ["Al", 0.1881, 0.2393, 0.5368], ["O", 0.3644, 0.923, 0.2192], ["Al", 0.7965, 0.1369, 0.2927], ["O", 0.2823, 0.6997, 0.0834], ["O", 0.1115, 0.803, 0.5157], ["O", 0.8218, 0.2509, 0.1837], ["O", 0.6689, 0.3118, 0.6063], ["O", 0.8592, 0.2365, 0.6897], ["Hf", 0.5986, 0.966, 0.7008], ["Al", 0.2769, 0.6412, 0.6745], ["O", 0.1632, 0.551, 0.6406], ["O", 0.4966, 0.3807, 0.4728], ["Hf", 0.6642, 0.2666, 0.1013], ["O", 0.6119, 0.4091, 0.2039], ["O", 0.4465, 0.89, 0.7421]]}, "structure_after_r2scan": {"lattice_angstrom": [[11.559, 0.064, 0.261], [0.064, 11.053, -0.122], [0.261, -0.122, 11.196]], "sites_fractional": [["O", 0.4307, 0.8536, 0.976], ["O", 0.344, 0.6514, 0.8217], ["O", 0.9346, 0.6699, 0.2718], ["Hf", 0.5025, 0.3128, 0.3065], ["O", 0.3501, 0.4065, 0.2637], ["Hf", 0.1704, 0.5976, 0.9856], ["Hf", 0.1588, 0.4518, 0.3065], ["O", 0.6403, 0.6345, 0.5748], ["Hf", 0.7606, 0.663, 0.728], ["O", 0.7526, 0.5253, 0.3568], ["O", 0.2107, 0.4838, 0.1216], ["O", 0.6585, 0.1161, 0.7839], ["O", 0.7527, 0.4853, 0.7846], ["O", 0.2254, 0.2616, 0.9367], ["O", 0.7357, 0.7483, 0.1308], ["Hf", 0.466, 0.5209, 0.8549], ["Al", 0.9431, 0.0493, 0.9303], ["Hf", 0.3009, 0.8379, 0.86], ["O", 0.47, 0.2496, 0.1416], ["Hf", 0.0981, 0.3434, 0.8441], ["O", 0.8962, 0.6307, 0.6268], ["Al", 0.6991, 0.8691, 0.2329], ["Al", 0.6807, 0.0442, 0.9221], ["Hf", 0.3729, 0.5786, 0.1869], ["O", 0.9412, 0.828, 0.0701], ["O", 0.9886, 0.4162, 0.2597], ["O", 0.6514, 0.898, 0.8728], ["O", 0.5225, 0.6542, 0.1219], ["Al", 0.9877, 0.0633, 0.4434], ["O", 0.2146, 0.9176, 0.0089], ["O", 0.5213, 0.1071, 0.596], ["O", 0.6805, 0.7721, 0.3536], ["Al", 0.26, 0.849, 0.1385], ["O", 0.0949, 0.2747, 0.6638], ["O", 0.9896, 0.355, 0.9951], ["O", 0.2067, 0.4747, 0.8639], ["Hf", 0.8658, 0.4924, 0.9358], ["O", 0.8081, 0.0982, 0.971], ["Al", 0.9807, 0.7806, 0.9146], ["O", 0.9979, 0.6061, 0.0198], ["O", 0.1401, 0.1013, 0.4796], ["Al", 0.9849, 0.1625, 0.6966], ["O", 0.5388, 0.874, 0.5328], ["O", 0.8011, 0.9852, 0.2413], ["O", 0.8969, 0.4023, 0.4957], ["Hf", 0.5787, 0.7847, 0.006], ["Hf", 0.0776, 0.7398, 0.3646], ["Al", 0.405, 0.0898, 0.4946], ["Al", 0.3971, 0.8395, 0.595], ["O", 0.1699, 0.2763, 0.1982], ["O", 0.1261, 0.8427, 0.22], ["O", 0.8565, 0.6847, 0.8742], ["Hf", 0.1903, 0.0825, 0.9506], ["O", 0.1663, 0.3676, 0.4551], ["Hf", 0.5049, 0.5542, 0.5118], ["Hf", 0.3125, 0.311, 0.0888], ["O", 0.2262, 0.0039, 0.791], ["O", 0.5902, 0.1121, 0.031], ["O", 0.9757, 0.9136, 0.3769], ["O", 0.799, 0.543, 0.0998], ["O", 0.4344, 0.4787, 0.6721], ["O", 0.9805, 0.4614, 0.7862], ["O", 0.1318, 0.7427, 0.8849], ["O", 0.5874, 0.6444, 0.8701], ["Hf", 0.1582, 0.9485, 0.6117], ["Al", 0.887, 0.6814, 0.124], ["O", 0.7483, 0.3428, 0.9593], ["O", 0.6455, 0.1878, 0.2816], ["O", 0.3871, 0.6799, 0.5583], ["O", 0.4315, 0.1373, 0.3457], ["O", 0.4982, 0.5749, 0.335], ["Hf", 0.6633, 0.5887, 0.2288], ["O", 0.3233, 0.1161, 0.0616], ["Al", 0.6608, 0.78, 0.5072], ["O", 0.9851, 0.1228, 0.2854], ["Hf", 0.0025, 0.2662, 0.157], ["O", 0.725, 0.8365, 0.6404], ["O", 0.0327, 0.079, 0.0587], ["Hf", 0.0138, 0.4988, 0.6034], ["O", 0.534, 0.3402, 0.8104], ["O", 0.5817, 0.9168, 0.1526], ["O", 0.3336, 0.219, 0.574], ["O", 0.9884, 0.0316, 0.61], ["Hf", 0.9827, 0.9516, 0.2008], ["O", 0.4081, 0.4655, 0.0172], ["O", 0.2278, 0.6277, 0.3096], ["Al", 0.809, 0.2841, 0.543], ["O", 0.8373, 0.1526, 0.4517], ["Hf", 0.7083, 0.3022, 0.7891], ["O", 0.2551, 0.8026, 0.6825], ["O", 0.0289, 0.1543, 0.8447], ["O", 0.9697, 0.92, 0.8485], ["O", 0.3224, 0.9631, 0.5317], ["O", 0.0369, 0.5668, 0.4274], ["Hf", 0.4551, 0.0536, 0.1673], ["Al", 0.9022, 0.5142, 0.3617], ["Hf", 0.4901, 0.2922, 0.6372], ["Al", 0.1894, 0.2414, 0.5342], ["O", 0.3538, 0.9258, 0.223], ["Al", 0.7943, 0.1385, 0.2989], ["O", 0.286, 0.6997, 0.0812], ["O", 0.1165, 0.8115, 0.5173], ["O", 0.8294, 0.2395, 0.1789], ["O", 0.667, 0.3127, 0.6078], ["O", 0.857, 0.2444, 0.6888], ["Hf", 0.5966, 0.9616, 0.6951], ["Al", 0.2793, 0.6402, 0.6751], ["O", 0.1672, 0.5543, 0.6353], ["O", 0.5002, 0.3713, 0.4765], ["Hf", 0.6747, 0.2563, 0.1021], ["O", 0.6134, 0.4096, 0.1922], ["O", 0.4461, 0.8894, 0.7411]]}, "run_times": ["r²SCAN and HSE06 on the channel's crystal in our DFT code (8 atoms): 64 s on 16 vCPUs (AMD EPYC).", "melt, quench and vibrations of the glass with PET-MAD, 6 runs (112 atoms): 1,629 to 2,533 s each on 4 vCPUs (AMD EPYC).", "r²SCAN relaxation of the glass in our DFT code, 6 runs (112 atoms): 223 to 724 s each on 16 vCPUs (AMD EPYC, Intel Xeon).", "levels of the glass in our DFT code, once with HSE06 and twice with dielectric-dependent PBE0, 6 runs (112 atoms): 414 to 774 s each on 16 vCPUs (AMD EPYC, Intel Xeon).", "melt and quench of the insulator on the channel with PET-MAD, 10 runs (268 atoms): 626 to 1,908 s each on 16 vCPUs (AMD EPYC, Intel Xeon).", "r²SCAN relaxation of the stack in our DFT code, 10 runs (268 atoms): 408 to 962 s each on 16 vCPUs (AMD EPYC, Intel Xeon)."]}